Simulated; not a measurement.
{"title": "The residual resistivity of Al3Sc (L12) with Al on sites of Sc, 12.0 for each 100 of all its sites, which is 48% of its Sc sites", "composition, at.%": {"Sc": 13.0, "Al": 87.0}, "the perfect crystal": "Al3Sc (L12), Pm-3m (221)", "series": ["The residual resistivity of Al3Sc (L12) with Al on sites of Sc", "The residual resistivity of Al3Sc (L12) with defects, about 12 for each 100 of all the crystal's sites", "The residual resistivity of aluminides with Al on sites of the other element, about 12 for each 100 of all the crystal's sites"], "method": "The Kubo–Greenwood formula, summed by our own script on the levels and velocities of plane-wave PAW DFT in VASP 6.6.1, in r²SCAN, PBEsol and LDA, all on structures that PBEsol relaxed at 400 eV on 2×2×2 k-points. Each method has one self-consistent run on each cell, on 8 other inequivalent k-points, at 400 eV, with a Gaussian smearing of 0.1 eV and the PBE PAW datasets Al and Sc_sv. The runs have no spin, and no moments were tried. A periodic cell conducts perfectly by itself, so each one's conductivity, as a mean over directions, was summed with an added scattering rate η of 0.1 to 0.5 eV (a Lorentzian's half width), and fitted to 1/(ρ + aη) + cη. The result is the cells' mean ρ, and the extrapolation is our own. The atoms are at rest, so it leaves out phonons, as well as grain boundaries, surfaces, spin–orbit coupling and localisation beyond the cell.", "structures found by": "Three supercells of different shapes each had 52 Sc and 156 Al sites. In each, 25 random Sc atoms were replaced by Al. Each cell was shaken and relaxed on the learned potential PET-MAD, and PBEsol then relaxed its atoms and its cell. The disorder is frozen in, and wasn't annealed. We didn't calculate whether the crystal would hold so much, or would hold it in this form, so a real film may instead have other defects, clusters or a second phase.", "our tests": "We compared about 680 of our results with about 3 defects for each 100 sites, in PBEsol, with the dilute limit by another method and program, which they needn't match exactly. In hosts with ample carriers, about 530 defects with no spin gave a median of 0.99 times that limit, with four fifths between 0.78 and 1.22 times, and all between 0.3 and 2.5. Another 70 weak scatterers, whose limit is under 5 µΩ·cm, gave 0.8 to 2.3 times, and 34 that were run with spin 0.2 to 1.9. In semimetals and other hosts with few carriers, 46 gave 0.1 to 3.3 times. That leaves out the cases that we call unresolved and ten whose guests lay in another place, and no larger amount was compared. The functionals share these errors, so their spread is no bound on them.", "lab check": "This method narrowly passed its lab check on crystals. r²SCAN (or PBEsol, for three with moments) was off by a factor of 1.32 on average, where our limit for passing is 1.35, against the measured residual resistivities of 21 crystals with 2 to 26% of vacancies or solutes. It gave 0.6 to 1.3 times the measured value, but 3.5 times for one nitride whose perfect crystal is unstable. It put in the right order all ten pairs that differ only in amount, and whose measured values differ by over 20%. None had interstitials or exchanged atoms, and none was of NiAl, TiN, Ru, Mo, Rh or Ir.", "results": {"r²SCAN": {"the residual resistivity, in µΩ·cm": 41.4, "the same from each cell alone, µΩ·cm": [42.0, 40.2, 42.0], "the same from η of 0.2 to 0.6 eV, µΩ·cm": 42.9, "the same for the perfect crystal, which should give zero, µΩ·cm": 0.2, "states at the Fermi level, per eV and atom": 0.4, "the perfect crystal's states there": 0.29}, "PBEsol": {"the residual resistivity, in µΩ·cm": 42.6, "the same from each cell alone, µΩ·cm": [43.6, 41.4, 42.7], "the same from η of 0.2 to 0.6 eV, µΩ·cm": 44.0, "the same for the perfect crystal, which should give zero, µΩ·cm": 0.3, "states at the Fermi level, per eV and atom": 0.42, "the perfect crystal's states there": 0.31}, "LDA": {"the residual resistivity, in µΩ·cm": 43.6, "the same from each cell alone, µΩ·cm": [44.7, 42.5, 43.6], "the same from η of 0.2 to 0.6 eV, µΩ·cm": 45.0, "the same for the perfect crystal, which should give zero, µΩ·cm": 0.3, "states at the Fermi level, per eV and atom": 0.42, "the perfect crystal's states there": 0.31}}, "the methods' range, as % of their mean": 5, "the resistivity over the number of defects for each 100 of all the sites, µΩ·cm": {"r²SCAN": 3.4, "PBEsol": 3.5, "LDA": 3.6}, "each element's rough share of the states at the Fermi level within the atoms' spheres, in r²SCAN, %": {"Sc": 49, "Al": 51}, "the relaxed cells, in PBEsol": {"density, g/cm³": 2.9, "the perfect crystal's density, g/cm³": 3.09, "swelling over the perfect crystal with as many sites, % by volume (unsure by 0.5 points or more)": -0.9, "the largest principal strain of any cell against the perfect crystal, at equal volumes, % (unsure by up to 2 points)": 0.3, "rms move of the atoms from their sites, Å": 0.05, "shortest and typical distance from an atom of the first element to the nearest of the second, Å": {"Sc–Sc": [3.94, 4.0], "Sc–Al": [2.79, 2.84], "Al–Al": [2.79, 2.83]}}, "the first cell": {"vectors, Å": [[-0.016, 8.126, -12.179], [0.012, 12.196, 8.124], [16.276, 0.001, 0.023]], "atoms, Å": [["Al", 16.24, 10.19, -10.1], ["Al", 2.04, 8.11, -10.1], ["Al", 2.02, 2.03, 0.02], ["Al", 0.0, 6.15, -2.0], ["Al", 2.04, 4.08, -2.03], ["Al", 2.05, 6.14, -4.08], ["Al", 16.26, 6.14, 2.05], ["Al", 2.0, 4.08, 2.08], ["Al", 2.02, 6.16, 0.01], ["Al", 16.25, 10.19, -6.11], ["Al", 2.05, 8.12, -6.12], ["Al", 2.01, 10.15, -8.11], ["Al", 16.27, 10.19, -1.98], ["Al", 2.05, 8.15, -2.05], ["Al", 2.05, 10.11, -4.08], ["Al", 0.01, 8.19, 0.02], ["Al", 16.26, 10.19, 2.02], ["Al", 2.07, 8.15, 2.05], ["Al", 2.03, 10.18, -0.01], ["Al", 16.27, 10.14, 6.13], ["Al", 2.07, 16.25, -6.11], ["Al", 2.08, 10.12, 4.06], ["Al", 16.2, 12.22, -8.12], ["Al", 16.25, 14.21, -6.11], ["Al", 2.01, 12.19, -6.16], ["Al", 2.04, 6.12, 4.06], ["Al", 0.0, 14.2, -2.01], ["Al", 2.03, 12.19, -1.99], ["Al", 2.07, 14.26, -4.08], ["Al", 16.26, 12.2, 0.0], ["Al", 16.28, 14.2, 2.01], ["Al", 2.02, 12.18, 1.99], ["Al", 2.02, 14.2, -0.01], ["Al", 16.26, 2.04, -1.99], ["Al", 2.05, 12.19, 6.11], ["Al", 2.02, 14.22, 4.05], ["Al", 16.27, 18.22, -1.97], ["Al", 2.06, 16.24, -2.02], ["Al", 2.07, 18.26, -4.05], ["Al", 16.26, 16.2, 0.0], ["Al", 16.26, 6.06, -6.12], ["Al", 2.02, 16.25, 1.98], ["Al", 2.02, 6.07, -8.12], ["Al", 4.07, 10.12, -10.1], ["Al", 6.08, 8.14, -10.14], ["Al", 6.16, 2.04, 0.02], ["Al", 4.09, 6.11, -2.07], ["Al", 6.16, 4.05, -2.0], ["Al", 6.13, 6.07, -4.05], ["Al", 4.11, 6.13, 2.08], ["Al", 6.18, 4.06, 2.04], ["Al", 6.17, 6.04, 0.02], ["Al", 4.08, 8.12, -8.1], ["Al", 4.08, 10.11, -6.11], ["Al", 6.12, 8.14, -6.08], ["Al", 6.12, 10.15, -8.11], ["Al", 4.09, 8.12, -4.09], ["Al", 4.07, 10.14, -2.05], ["Al", 6.09, 8.12, -2.07], ["Al", 6.11, 10.16, -4.07], ["Al", 4.11, 10.15, 2.05], ["Al", 6.14, 8.14, 2.09], ["Al", 6.12, 10.21, 0.02], ["Al", 4.12, 8.12, 4.08], ["Al", 4.1, 10.12, 6.1], ["Al", 6.1, 16.26, -6.07], ["Al", 6.12, 10.15, 4.09], ["Al", 4.09, 14.26, -6.1], ["Al", 6.15, 12.2, -6.1], ["Al", 6.14, 14.23, -8.1], ["Al", 4.07, 14.22, -2.04], ["Al", 6.1, 12.19, -2.03], ["Al", 6.1, 14.21, -4.07], ["Al", 4.07, 12.16, -0.02], ["Al", 4.08, 14.18, 2.0], ["Al", 6.12, 12.18, 2.03], ["Al", 6.1, 14.16, 0.01], ["Al", 4.08, 2.04, -2.02], ["Al", 6.16, 12.18, 6.09], ["Al", 6.16, 14.2, 4.07], ["Al", 4.09, 16.26, -4.07], ["Al", 4.08, 18.29, -2.03], ["Al", 6.05, 16.25, -2.05], ["Al", 6.11, 18.32, -4.06], ["Al", 4.08, 6.13, -6.08], ["Al", 6.16, 4.04, -6.02], ["Al", 6.11, 6.17, -8.1], ["Al", 8.14, 0.02, 0.01], ["Al", 8.14, 10.16, -10.13], ["Al", 10.11, 8.13, -10.13], ["Al", 10.17, 2.05, 0.05], ["Al", 8.17, 4.02, -4.01], ["Al", 8.15, 6.01, -2.0], ["Al", 10.18, 4.04, -1.96], ["Al", 10.14, 6.03, -4.05], ["Al", 8.19, 4.03, 0.04], ["Al", 8.16, 6.08, 2.06], ["Al", 10.19, 4.07, 2.08], ["Al", 10.16, 6.05, 0.05], ["Al", 8.12, 8.15, -8.12], ["Al", 8.15, 10.18, -6.1], ["Al", 10.12, 8.13, -6.12], ["Al", 10.15, 10.19, -8.1], ["Al", 8.14, 10.23, -2.01], ["Al", 10.18, 8.14, -2.01], ["Al", 10.19, 10.22, -4.05], ["Al", 8.15, 10.17, 2.08], ["Al", 10.17, 8.15, 2.11], ["Al", 10.18, 10.23, 0.03], ["Al", 8.15, 8.13, 4.12], ["Al", 8.15, 10.18, 6.11], ["Al", 10.16, 16.25, -6.04], ["Al", 10.18, 10.15, 4.1], ["Al", 8.16, 12.2, -8.11], ["Al", 8.14, 14.22, -6.08], ["Al", 10.16, 12.22, -6.06], ["Al", 10.14, 14.25, -8.08], ["Al", 8.15, 12.19, -4.04], ["Al", 8.13, 14.16, -2.0], ["Al", 10.18, 12.21, -2.02], ["Al", 10.17, 14.22, -4.04], ["Al", 8.16, 12.21, 0.03], ["Al", 8.16, 14.22, 2.06], ["Al", 10.19, 12.2, 2.03], ["Al", 10.19, 14.22, 0.01], ["Al", 8.14, 12.17, 4.07], ["Al", 8.15, 2.01, -2.0], ["Al", 10.13, 12.19, 6.12], ["Al", 10.13, 14.22, 4.07], ["Al", 8.13, 18.37, -2.01], ["Al", 10.22, 16.25, -2.0], ["Al", 10.16, 18.29, -4.03], ["Al", 8.13, 6.09, -6.07], ["Al", 10.18, 16.23, 2.02], ["Al", 10.16, 6.08, -8.13], ["Al", 12.16, 10.22, -10.09], ["Al", 14.2, 8.12, -10.12], ["Al", 14.22, 2.09, 0.05], ["Al", 12.2, 6.06, -1.97], ["Al", 14.21, 4.08, -1.95], ["Al", 14.24, 6.08, -4.04], ["Al", 12.18, 4.1, 0.09], ["Al", 12.18, 6.11, 2.11], ["Al", 14.19, 4.11, 2.07], ["Al", 14.24, 6.12, 0.05], ["Al", 12.17, 10.22, -6.07], ["Al", 14.22, 8.14, -6.09], ["Al", 14.18, 10.23, -8.09], ["Al", 12.2, 10.22, -2.04], ["Al", 14.26, 8.16, -1.97], ["Al", 14.2, 10.22, -4.05], ["Al", 12.18, 10.17, 2.06], ["Al", 14.2, 8.15, 2.07], ["Al", 14.23, 10.2, 0.01], ["Al", 12.17, 8.11, 4.11], ["Al", 12.18, 10.12, 6.13], ["Al", 14.17, 16.24, -6.07], ["Al", 14.19, 10.12, 4.09], ["Al", 12.15, 12.23, -8.07], ["Al", 12.16, 14.25, -6.05], ["Al", 14.18, 12.22, -6.08], ["Al", 14.2, 6.11, 4.08], ["Al", 12.17, 12.23, -4.05], ["Al", 12.2, 14.22, -2.04], ["Al", 14.22, 12.21, -2.04], ["Al", 14.19, 14.22, -4.05], ["Al", 12.21, 12.2, -0.02], ["Al", 12.2, 14.22, 1.98], ["Al", 14.23, 12.19, 1.99], ["Al", 14.25, 14.2, -0.01], ["Al", 12.19, 2.07, -1.96], ["Al", 14.23, 12.19, 6.14], ["Al", 14.25, 14.24, 4.09], ["Al", 12.17, 16.23, -4.03], ["Al", 12.19, 18.24, -2.02], ["Al", 14.22, 16.22, -2.01], ["Al", 14.19, 18.23, -4.03], ["Al", 12.21, 16.22, -0.01], ["Al", 12.19, 6.02, -6.13], ["Al", 14.25, 16.23, 2.0], ["Al", 14.22, 6.02, -8.12], ["Sc", 16.25, 20.3, -4.03], ["Sc", 0.01, 4.06, -4.06], ["Sc", 0.05, 4.07, -0.01], ["Sc", 16.2, 8.13, -8.12], ["Sc", 16.21, 8.14, -4.05], ["Sc", 16.26, 8.17, 4.09], ["Sc", 0.04, 12.21, -4.11], ["Sc", 16.26, 12.18, 4.15], ["Sc", 0.01, 16.23, -4.08], ["Sc", 4.04, 0.05, -0.03], ["Sc", 4.04, 4.02, -4.06], ["Sc", 4.05, 4.07, 0.03], ["Sc", 4.14, 8.09, 0.0], ["Sc", 4.05, 12.19, -8.14], ["Sc", 4.03, 12.18, -4.1], ["Sc", 4.03, 12.22, 4.08], ["Sc", 4.14, 16.26, 0.05], ["Sc", 8.2, 8.14, -3.99], ["Sc", 8.15, 8.15, -0.02], ["Sc", 8.12, 16.25, -3.96], ["Sc", 8.09, 16.26, -0.03], ["Sc", 12.23, 0.03, 0.04], ["Sc", 12.23, 4.05, -4.03], ["Sc", 12.2, 8.12, -8.09], ["Sc", 12.2, 8.08, -4.06], ["Sc", 12.16, 8.13, -0.01], ["Sc", 12.25, 12.24, 4.1]]}, "run_times": ["relaxations with the learned potential PET-MAD, and not DFT, 4 runs (208 atoms): 30 to 47 s each on 4 vCPUs (AMD EPYC).", "PBEsol relaxation, in VASP, 4 runs (208 atoms): 554 to 1,720 s each on 32 vCPUs (AMD EPYC, Intel Xeon).", "r²SCAN single point with optical matrix elements, in VASP, 6 runs (208 atoms): 1,644 to 2,827 s each on 32 vCPUs (AMD EPYC).", "PBEsol single point with optical matrix elements, in VASP, 6 runs (208 atoms): 1,026 to 2,054 s each on 32 vCPUs (AMD EPYC, Intel Xeon).", "LDA single point with optical matrix elements, in VASP, 6 runs (208 atoms): 843 to 1,498 s each on 32 vCPUs (AMD EPYC, Intel Xeon)."]}